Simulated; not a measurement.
{"formula": "Ca4HfTa3N8", "space_group": "R-3m", "property": "orbital make-up of the electronic states", "method": {"name": "r²SCAN, with Löwdin's projections of the states", "program": "our DFT code", "known_error": "In our tests on 61 crystals, our DFT code and VASP agreed within 0.05 eV on a centre and 1 point on a share nine times in ten, but another choice of orbitals often changes a share by 10 to 60% of itself, and typically moves a centre by 0.1 eV, or by 0.3 for an early metal's d and 0.7 for a metal's p."}, "notes": ["Our DFT code projects the states on free atoms' orbitals, made orthogonal by Löwdin's method, and our own script averages over energy, so counts and shares are approximate.", "A shell's centre is the mean energy of the middle 80% of its filled states, over all its element's atoms, and its marks are the means around their 10% and 90% points. Its count includes its share of the bonds, so a formally empty shell has one too.", "What a shell has below the lowest energy that is counted, as in the 2s bands of N, O and F, is left out, so its count can be short.", "Energies are from the Fermi level, and states are counted down to −12 eV. A shell may have gaps between its marks, so its centre is a mean and needn't be a level. Weight in a distant band can pull a mark far out, and the centre too.", "Densities of states are of both spins, and are converged to about 5%, except beside narrow peaks and in dips. Those at the Fermi level are averaged over about 0.1 eV, so beside a steep edge they take in its tail.", "The rest of the states lies in shells that aren't named, such as most elements' outer s, or in no orbital, as between the atoms. Most metals' empty p shells aren't projected on, so their neighbours' counts and shares take in part of that weight.", "The empty d shell of Ca is projected on for the shares, and not for the counts.", "The d shell of Ca is wide enough to take in part of the neighbours' states, so its weight at the Fermi level can be too high.", "These states are calculated without spin–orbit coupling, which would split Hf 5d and Ta 5d."], "structure": {"cell": {"a": 6.381, "c": 16.646}, "sites": [["Ca", "3a", 0, 0, 0], ["Ca", "9e", 0.5, 0, 0], ["Hf", "3b", 0, 0, 0.5], ["Ta", "9d", 0.5, 0, 0.5], ["N", "6c", 0, 0, 0.2375], ["N", "18h", 0.1635, 0.8365, 0.0961]], "relaxed_in": "r²SCAN", "starting_structure": "a calculated one from the Alexandria database"}, "values": {"filled_shells": {"Hf 5d": {"electrons_per_atom": 2.1, "centre_eV": -4.94, "lower_mark_eV": -6.7, "upper_mark_eV": -1.8}, "Ta 5d": {"electrons_per_atom": 2.9, "centre_eV": -4.84, "lower_mark_eV": -6.7, "upper_mark_eV": -0.6}, "N 2p": {"electrons_per_atom": 4.4, "centre_eV": -4.65, "lower_mark_eV": -6.4, "upper_mark_eV": -3.0}}, "states_at_the_fermi_level_per_eV_per_atom": 0.26, "mean_states_per_eV_per_atom_in_ranges_from_the_fermi_level": {"−1.5 to 0 eV": 0.12, "−0.3 to 0 eV": 0.23, "0 to 0.3 eV": 0.28, "0 to 1.5 eV": 0.31}, "shares_at_the_fermi_level_percent": {"Ta 5d": 51, "N 2p": 20, "Ca 3d": 16, "Hf 5d": 7, "the rest": 5}, "states_at_the_fermi_level_per_eV_per_atom_of_its_element": {"Ca 3d": 0.17, "Hf 5d": 0.3, "Ta 5d": 0.72, "N 2p": 0.11}}, "ground_state": {"method": "r²SCAN", "program": "our DFT code", "energy_above_hull_meV_per_atom": 10, "magnetic_order": "none"}, "notes_on_the_results": {"notes": ["Within 1.5 eV of the Fermi level the density of states, per eV and atom and averaged over about 0.1 eV, is highest (0.44) at +0.65 eV. Within 1.5 eV of the Fermi level it is lowest (0.019) at the lower end of that range."]}, "run_times": {"this_property": ["Our DFT code, r²SCAN single point with density of states, 2 runs (16 atoms, 7×7×7 k-mesh, 13×13×13 k-mesh for the density of states): 26 to 27 s each on 16 vCPUs (AMD EPYC).", "Of these, the runs added for the analysis of the shells (methods run: r²SCAN) used 7.2 vCPU-minutes.", "Of these, the runs added for the analysis of the Fermi level (methods run: r²SCAN) used 6.9 vCPU-minutes.", "A calculation may also rest on runs that weren't added for it."]}}